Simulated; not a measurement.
{"formula": "CsCu2TcBr8", "space_group": "C2/m", "property": "relaxed structure and formation energy", "method": {"name": "r²SCAN+rVV10", "program": "dft"}, "notes": ["A learned potential took the relaxation's first steps, and DFT finished it. No distortion of lower symmetry was looked for, except any that an order of spins or orbitals brings, so the crystal may be unstable against one.", "The hull is built from a list of measured and predicted phases of these elements, in the same method. Most of those were relaxed by a learned potential and then loosely by DFT, which in a few left the potential's cell as it was.", "In our tests the cohesive energies of 22 transition metals missed by 0.4 eV per atom on average, and a compound carries its elements' errors in proportion.", "The density takes Tc's mass number as 98.", "A label such as Br1 counts that element's sites, in the structure's order.", "The formation energy is relative to bcc Cs, fcc Cu, hcp Tc and solid Br₂.", "Our list of phases has no other structure of this formula, so none was compared.", "r²SCAN binds monovalent Cu in halides too weakly against divalent Cu and the metal, by 0.3 to 0.5 eV for each Cu atom in our tests against measurement. So it makes the real CuCl, CuBr and CuI unstable, and halides with less Cu too stable.", "Technetium has no stable isotope, so this crystal is radioactive.", "Its gap is called direct or indirect in the zone of the magnetic cell, which is twice as large as the crystal's primitive cell and folds its bands.", "Without a U, the gap in r²SCAN+rVV10 of a compound with moments on an open d shell can be several times too narrow.", "r²SCAN+rVV10 can choose the wrong magnetic order, or give one to a crystal that really has none."], "values": {"formation_energy_eV_per_atom": -0.723, "energy_above_hull_meV_per_atom": 78, "cohesive_energy_eV_per_atom": 3.02, "band_gap_eV": 0.05, "gap_is_direct": true, "least_direct_gap_eV": 0.05, "density_g_per_cm3": 4.57, "volume_Å3_per_atom": 30.18, "magnetic_order": "antiferromagnetic", "kind_of_order_is_decided_in_this_method": true, "net_moment_μB_per_formula_unit": 0.0, "dimensions_of_bonding": 3, "is_polar": false, "nearest_neighbours_Å": {"Cu–Br": 2.29, "Tc–Br": 2.52, "Cs–Br": 3.62}, "neighbours": {"Cs": "10 Br (4 at 3.62, 2 at 3.72 and 4 at 3.99 Å)", "Cu": "4 Br (1 at 2.29, 1 at 2.36 and 2 at 2.53 Å) [CuBr₄, with angles of 92, 104, 107 and 134°]", "Tc": "6 Br at 2.52 Å [TcBr₆ octahedron]", "Br1": "1 Cu at 2.36 Å and 1 Tc at 2.52 Å (Cu–Br–Tc 112°)", "Br2": "1 Cu at 2.29 Å and 3 Cs (1 at 3.72 and 2 at 3.99 Å)", "Br3": "1 Tc at 2.52 Å, 1 Cu at 2.53 Å (Tc–Br–Cu 122°) and 1 Cs at 3.62 Å"}, "lowest_mixture_of_other_formulas": [{"formula": "Cs2TcBr6", "space_group": "Fm-3m", "share_of_atoms": 0.375, "formation_energy_eV_per_atom": -1.366, "structure_is_by_analogy": true}, {"formula": "Cu3Br4", "space_group": "P-43m", "share_of_atoms": 0.292, "formation_energy_eV_per_atom": -0.405, "structure_is_from": "OQMD"}, {"formula": "TcBr4", "space_group": "Pbca", "share_of_atoms": 0.208, "formation_energy_eV_per_atom": -0.566, "structure_is_from": "the Materials Project"}, {"formula": "CuBr2", "space_group": "C2/m", "share_of_atoms": 0.125, "formation_energy_eV_per_atom": -0.422, "structure_is_from": "the Materials Project"}], "energy_above_that_mixture_meV_per_atom": 78}, "structure": {"cell": {"a": 10.509, "b": 7.17, "c": 9.779, "beta": 100.55}, "sites": [["Cs", "2a", 0, 0, 0], ["Cu", "4i", 0.3725, 0, 0.7036], ["Tc", "2c", 0, 0, 0.5], ["Br", "4i", 0.2362, 0, 0.4832], ["Br", "4i", 0.3357, 0, 0.9274], ["Br", "8j", 0.037, 0.247, 0.6869]], "relaxed_in": "r²SCAN+rVV10", "before_relaxation": {"source": "a calculated one from the Alexandria database", "space_group": "C2/m", "cell": {"a": 10.789, "b": 7.261, "c": 10.399, "beta": 99.23}, "sites": [["Cs", "2a", 0, 0, 0], ["Cu", "4i", 0.3738, 0, 0.6955], ["Tc", "2c", 0, 0, 0.5], ["Br", "4i", 0.2333, 0, 0.4931], ["Br", "4i", 0.3332, 0, 0.9079], ["Br", "8j", 0.0295, 0.2433, 0.6767]]}}, "notes_on_the_results": {"notes": ["Through its 4 Br, Cu shares corners with 3 Tc. Through its 6 Br, Tc shares corners with 6 Cu. That count leaves out Cs."], "on_the_method": {"known_error": "On compounds with a large volume per atom in our tests, it missed measured formation enthalpies by 0.06 eV per atom and volumes by 1.7% on average. Its competing phases and elements may have used any of our builds. Put on one zero, their energies agreed within 0.13 meV per atom in nine of ten, but about one magnetic run in fifty ended in another state."}}, "run_times": {"relaxation_and_ground_state": ["The learned potential PET-MAD, first guess at the structure, which DFT may not use (12 atoms): 9 s on 4 vCPUs (AMD EPYC).", "r²SCAN+rVV10 single point, 2 runs (12 atoms): 11 s (48 k-points, light settings) and 22 s (30 k-points, spin-polarised) on 4 vCPUs (Intel Xeon).", "r²SCAN+rVV10 single point, 19 runs (spin-polarised): from 7 s (12 atoms, 48 k-points, light settings) to 64 s (24 atoms, 128 k-points) on 16 vCPUs (Intel Xeon), summing to 5.1 min.", "r²SCAN+rVV10 relaxation (12 atoms, 108 k-points, spin-polarised, 7 steps): 55 s on 16 vCPUs (Intel Xeon).", "r²SCAN+rVV10 single point with band energies, 2 runs (24 atoms, 128 k-points, spin-polarised): 2.0 min (bands at 29 k-points) and 2.3 min (bands at 214 k-points) on 16 vCPUs (Intel Xeon).", "Together these used 2.8 vCPU-hours."]}}